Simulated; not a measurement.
{"formula": "Sc2Cu2Zn", "space_group": "Immm", "property": "relaxed structure and formation energy", "method": {"name": "r²SCAN", "program": "dft", "known_error": "On alloys and other crystals with few anions or none in our tests, it missed measured formation enthalpies by 0.05 eV per atom and volumes by 1.5% on average. Its competing phases and elements may have used any of our builds. Put on one zero, their energies agreed within 0.13 meV per atom in nine of ten, but about one magnetic run in fifty ended in another state."}, "notes": ["A learned potential took the relaxation's first steps, and DFT finished it. No distortion of lower symmetry was looked for, except any that an order of spins or orbitals brings, so the crystal may be unstable against one.", "The hull is built from a list of measured and predicted phases of these elements, in the same method. Most of those were relaxed by a learned potential and then loosely by DFT, which in a few left the potential's cell as it was.", "In our tests the cohesive energies of 22 transition metals missed by 0.4 eV per atom on average, and a compound carries its elements' errors in proportion.", "The states at the Fermi level are averaged over about 0.1 eV.", "The formation energy is relative to hcp Sc (ferromagnetic in r²SCAN, unlike the real metal; the moments lower that metal by about 40 meV per Sc atom), fcc Cu and hcp Zn.", "Our list of phases has no other structure of this formula, so none was compared."], "caution": "Some of these results are doubtful; see the notes after them.", "structure": {"cell": {"a": 4.128, "b": 5.254, "c": 7.689}, "sites": [["Sc", "4i", 0, 0, 0.2962], ["Cu", "4g", 0, 0.2736, 0], ["Zn", "2b", 0, 0.5, 0.5]], "relaxed_in": "r²SCAN", "before_relaxation": {"source": "a calculated one from the Alexandria database", "space_group": "Immm", "cell": {"a": 4.109, "b": 5.365, "c": 7.776}, "sites": [["Sc", "4i", 0, 0, 0.2964], ["Cu", "4g", 0, 0.2747, 0], ["Zn", "2b", 0, 0.5, 0.5]]}}, "values": {"formation_energy_eV_per_atom": -0.285, "energy_above_hull_meV_per_atom": 25, "cohesive_energy_eV_per_atom": 3.75, "band_gap_eV": 0.0, "states_at_fermi_level_per_eV_per_atom": 0.76, "unenhanced_sommerfeld_coefficient_mJ_per_K2_per_mol_of_atoms": 1.79, "density_g_per_cm3": 5.62, "volume_Å3_per_atom": 16.68, "magnetic_order": "ferromagnetic", "kind_of_order_is_decided_in_this_method": false, "net_moment_μB_per_formula_unit": 0.18, "dimensions_of_bonding": 3, "is_polar": false, "nearest_neighbours_Å": {"Cu–Cu": 2.38, "Cu–Zn": 2.52, "Sc–Cu": 2.69}, "neighbours": {"Sc": "6 Cu (2 at 2.69 and 4 at 2.85 Å), 4 Zn (2 at 3.06 and 2 at 3.07 Å) and 5 Sc (1 at 3.13 and 4 at 3.42 Å)", "Cu": "2 Cu at 2.38 and 2.87 Å, 2 Zn at 2.52 Å and 6 Sc (2 at 2.69 and 4 at 2.85 Å)", "Zn": "4 Cu at 2.52 Å and 8 Sc (4 at 3.06 and 4 at 3.07 Å) [distorted icosahedron]"}, "lowest_mixture_of_other_formulas": [{"formula": "ScCuZn", "space_group": "P-62m", "share_of_atoms": 0.6, "formation_energy_eV_per_atom": -0.338, "structure_is_from": "OQMD"}, {"formula": "ScCu", "space_group": "Pm-3m", "share_of_atoms": 0.4, "formation_energy_eV_per_atom": -0.27, "structure_is_from": "the Materials Project"}], "energy_above_that_mixture_meV_per_atom": 25}, "notes_on_the_results": {"notes": ["The magnetic order is undecided, since the lowest states are too close to rank with confidence. DFT often gives a metal weak moments that the real one lacks, so this one's may not be real."]}, "run_times": {"relaxation_and_ground_state": ["The learned potential PET-MAD, first guess at the structure, which DFT may not use (5 atoms): 13 s on 4 vCPUs (Intel Xeon).", "r²SCAN single point, 9 runs: from 7 s (5 atoms, 576 k-points, light settings) to 45 s (5 atoms, 1,152 k-points, spin-polarised) on 4 vCPUs (AMD EPYC), summing to 2.8 min.", "r²SCAN single point, 2 runs (10 atoms, 288 k-points, spin-polarised, light settings): 41 to 52 s each on 16 vCPUs (AMD EPYC).", "r²SCAN relaxation (5 atoms, 576 k-points, 6 steps): 21 s on 4 vCPUs (AMD EPYC).", "r²SCAN single point with band energies (5 atoms, 1,152 k-points, bands at 463 k-points, spin-polarised): 22 s on 16 vCPUs (AMD EPYC).", "Together these used 44 vCPU-minutes."]}}